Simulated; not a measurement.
{"series": "AlN with 2n Mg on cation sites and n Ta on cation sites, in a cell of 48 formula units, as a film at 0% strain", "what_changes": "the number n", "about": "These values are gathered from the members' own records, and the series may have further members that aren't given here. A pair of members is compared in the methods that have both. The methods disagree on it if two put it in opposite orders, each by more than any stated margin, and it's otherwise too close to tell if one is within that margin. Signs are counted likewise. A percentage is null where the mean size is within the margin. Agreement between methods doesn't show that they're right.", "quantities": [{"quantity": "the wurtzite phase's gap, in eV", "methods_and_checks": ["DFT, from structures that the learned potential PET-MAD proposed. Each semilocal functional has its own relaxations, and any other method is a single point on those of r²SCAN+rVV10. A film is a bulk cell, strained from its own composition's stress-free wurtzite phase. The gap counts a defect's level. The nearest checks against measurements follow. The HSE06 gap, against AlScN, AlBN, AlYN and ZnMgO films: 12% off on 13 values (mark 10%); the changes are 39% off; 7 of 8 go the right way. This missed our marks."], "members": [{"member": "n = 0 (Al48N48)", "r²SCAN+rVV10": 4.89, "r²SCAN": 4.9, "PBEsol": 4.11, "LDA": 4.42, "HSE06": 5.63, "G₀W₀@r²SCAN": 6.42}, {"member": "n = 4 (Al36Mg8Ta4N48)", "r²SCAN+rVV10": 2.34, "r²SCAN": 2.35, "PBEsol": 1.99, "LDA": 1.98, "HSE06": 3.17}, {"member": "n = 6 (Al30Mg12Ta6N48)", "r²SCAN+rVV10": 1.91, "r²SCAN": 1.92, "PBEsol": 1.62, "LDA": 1.59, "HSE06": 2.75}], "agreement": {"margin": 0.03, "all methods": {"on_each_member's_sign": {"agree": 3, "disagree": 0}, "on_each_pair's_order": {"agree": 3, "disagree": 0}}, "r²SCAN against r²SCAN+rVV10": {"on_each_member's_sign": {"agree": 3, "disagree": 0}, "on_each_pair's_order": {"agree": 3, "disagree": 0}, "mean_difference": 0.01, "mean_absolute_difference_as_percent_of_the_mean_size": 0.3, "mean_absolute_difference_in_changes_between_members_as_percent_of_their_mean_size": 0.0}, "PBEsol against r²SCAN+rVV10": {"on_each_member's_sign": {"agree": 3, "disagree": 0}, "on_each_pair's_order": {"agree": 3, "disagree": 0}, "mean_difference": -0.473, "mean_absolute_difference_as_percent_of_the_mean_size": 15.5, "mean_absolute_difference_in_changes_between_members_as_percent_of_their_mean_size": 16.4}, "LDA against r²SCAN+rVV10": {"on_each_member's_sign": {"agree": 3, "disagree": 0}, "on_each_pair's_order": {"agree": 3, "disagree": 0}, "mean_difference": -0.383, "mean_absolute_difference_as_percent_of_the_mean_size": 12.6, "mean_absolute_difference_in_changes_between_members_as_percent_of_their_mean_size": 5.0}, "HSE06 against r²SCAN+rVV10": {"on_each_member's_sign": {"agree": 3, "disagree": 0}, "on_each_pair's_order": {"agree": 3, "disagree": 0}, "mean_difference": 0.803, "mean_absolute_difference_as_percent_of_the_mean_size": 26.4, "mean_absolute_difference_in_changes_between_members_as_percent_of_their_mean_size": 3.4}}}, {"quantity": "the barrier to uniform reversal by the layered hexagonal structure, in meV per formula unit", "methods_and_checks": ["DFT, from structures that the learned potential PET-MAD proposed. Each semilocal functional has its own relaxations, and any other method is a single point on those of r²SCAN+rVV10. A film is a bulk cell, strained from its own composition's stress-free wurtzite phase. A barrier is its top over the starting state, so it leaves out the larger climb from any lower structure on the way. Barriers have no measured values. The nearest checks against measurements follow, for r²SCAN+rVV10. The steepest slope of a uniform reversal's energy against its polarisation, in stress-free cells, against alloy films' coercive fields: 4.0 times as large on 9 values (mark 50%). This missed our marks. In clamped AlScN it's 6 times. Films switch by nuclei and moving walls. That slope's relative changes, against those of coercive fields: the changes are 39% off; 12 of 14 go the right way. This met our marks."], "members": [{"member": "n = 0 (Al48N48)", "r²SCAN+rVV10": 434.9, "r²SCAN": 440.3, "PBEsol": 397.0, "LDA": 405.3, "HSE06": 431.1, "RPA@r²SCAN": 435.8}, {"member": "n = 4 (Al36Mg8Ta4N48)", "r²SCAN+rVV10": 317.0, "r²SCAN": 324.7, "PBEsol": 282.6, "LDA": 281.9, "HSE06": 318.0}, {"member": "n = 6 (Al30Mg12Ta6N48)", "r²SCAN+rVV10": 225.8, "r²SCAN": 235.1, "PBEsol": 195.8, "LDA": 189.9, "HSE06": 228.9}], "agreement": {"margin": 2.0, "all methods": {"on_each_member's_sign": {"agree": 3, "disagree": 0}, "on_each_pair's_order": {"agree": 3, "disagree": 0}}, "r²SCAN against r²SCAN+rVV10": {"on_each_member's_sign": {"agree": 3, "disagree": 0}, "on_each_pair's_order": {"agree": 3, "disagree": 0}, "mean_difference": 7.47, "mean_absolute_difference_as_percent_of_the_mean_size": 2.3, "mean_absolute_difference_in_changes_between_members_as_percent_of_their_mean_size": 1.9}, "PBEsol against r²SCAN+rVV10": {"on_each_member's_sign": {"agree": 3, "disagree": 0}, "on_each_pair's_order": {"agree": 3, "disagree": 0}, "mean_difference": -34.1, "mean_absolute_difference_as_percent_of_the_mean_size": 10.5, "mean_absolute_difference_in_changes_between_members_as_percent_of_their_mean_size": 3.8}, "LDA against r²SCAN+rVV10": {"on_each_member's_sign": {"agree": 3, "disagree": 0}, "on_each_pair's_order": {"agree": 3, "disagree": 0}, "mean_difference": -33.5, "mean_absolute_difference_as_percent_of_the_mean_size": 10.3, "mean_absolute_difference_in_changes_between_members_as_percent_of_their_mean_size": 3.0}, "HSE06 against r²SCAN+rVV10": {"on_each_member's_sign": {"agree": 3, "disagree": 0}, "on_each_pair's_order": {"agree": 3, "disagree": 0}, "mean_difference": 0.1, "mean_absolute_difference_as_percent_of_the_mean_size": 0.8, "mean_absolute_difference_in_changes_between_members_as_percent_of_their_mean_size": 3.3}}}, {"quantity": "the barrier on the lowest free path found, in meV per formula unit", "methods_and_checks": ["DFT, from structures that the learned potential PET-MAD proposed. Each semilocal functional has its own relaxations, and any other method is a single point on those of r²SCAN+rVV10. A film is a bulk cell, strained from its own composition's stress-free wurtzite phase. A barrier is its top over the starting state, so it leaves out the larger climb from any lower structure on the way. On a free path the rows of atoms needn't reverse in step, so its barrier depends on the cell's size. The main method is r²SCAN+rVV10. The other methods have only the saddle that is highest in the main one. Barriers have no measured values. The nearest checks against measurements follow, for r²SCAN+rVV10. The steepest slope of a uniform reversal's energy against its polarisation, in stress-free cells, against alloy films' coercive fields: 4.0 times as large on 9 values (mark 50%). This missed our marks. In clamped AlScN it's 6 times. Films switch by nuclei and moving walls. That slope's relative changes, against those of coercive fields: the changes are 39% off; 12 of 14 go the right way. This met our marks."], "members": [{"member": "n = 0 (Al48N48)", "r²SCAN+rVV10": 95.9, "r²SCAN": 92.2, "PBEsol": 93.6, "LDA": 97.3, "HSE06": 93.0}, {"member": "n = 4 (Al36Mg8Ta4N48)", "r²SCAN+rVV10": 81.9, "r²SCAN": 78.8, "PBEsol": 79.5, "LDA": 82.2, "HSE06": 79.3}, {"member": "n = 6 (Al30Mg12Ta6N48)", "r²SCAN+rVV10": 62.8, "r²SCAN": 60.0, "PBEsol": 59.5, "LDA": 62.1, "HSE06": 59.0}], "agreement": {"margin": 2.0, "all methods": {"on_each_member's_sign": {"agree": 3, "disagree": 0}, "on_each_pair's_order": {"agree": 3, "disagree": 0}}, "r²SCAN against r²SCAN+rVV10": {"on_each_member's_sign": {"agree": 3, "disagree": 0}, "on_each_pair's_order": {"agree": 3, "disagree": 0}, "mean_difference": -3.2, "mean_absolute_difference_as_percent_of_the_mean_size": 4.0, "mean_absolute_difference_in_changes_between_members_as_percent_of_their_mean_size": 2.7}, "PBEsol against r²SCAN+rVV10": {"on_each_member's_sign": {"agree": 3, "disagree": 0}, "on_each_pair's_order": {"agree": 3, "disagree": 0}, "mean_difference": -2.67, "mean_absolute_difference_as_percent_of_the_mean_size": 3.3, "mean_absolute_difference_in_changes_between_members_as_percent_of_their_mean_size": 3.0}, "LDA against r²SCAN+rVV10": {"on_each_member's_sign": {"agree": 3, "disagree": 0}, "on_each_pair's_order": {"agree": 3, "disagree": 0}, "mean_difference": 0.333, "mean_absolute_difference_as_percent_of_the_mean_size": 1.0, "mean_absolute_difference_in_changes_between_members_as_percent_of_their_mean_size": 6.3}, "HSE06 against r²SCAN+rVV10": {"on_each_member's_sign": {"agree": 3, "disagree": 0}, "on_each_pair's_order": {"agree": 3, "disagree": 0}, "mean_difference": -3.1, "mean_absolute_difference_as_percent_of_the_mean_size": 3.9, "mean_absolute_difference_in_changes_between_members_as_percent_of_their_mean_size": 3.6}}}, {"quantity": "the polarisation that reverses by the layered hexagonal structure, in μC/cm²", "methods_and_checks": ["DFT, from structures that the learned potential PET-MAD proposed. Each semilocal functional has its own relaxations, and any other method is a single point on those of r²SCAN+rVV10. A film is a bulk cell, strained from its own composition's stress-free wurtzite phase. The nearest checks against measurements follow, for r²SCAN+rVV10. The polarisation, against the remanent one of AlScN, AlBN, AlYN, AlGdN, GaScN and ZnMgO films: 7% off on 15 values (mark 10%); the changes are 37% off; 6 of 6 go the right way. This met our marks."], "members": [{"member": "n = 0 (Al48N48)", "r²SCAN+rVV10": 134.9, "r²SCAN": 134.7, "PBEsol": 133.8, "LDA": 136.0}, {"member": "n = 4 (Al36Mg8Ta4N48)", "r²SCAN+rVV10": 127.3, "r²SCAN": 127.2, "PBEsol": 126.1, "LDA": 127.8}, {"member": "n = 6 (Al30Mg12Ta6N48)", "r²SCAN+rVV10": 122.3, "r²SCAN": 122.4, "PBEsol": 121.0, "LDA": 122.1}], "agreement": {"margin": 0.3, "all methods": {"on_each_member's_sign": {"agree": 3, "disagree": 0}, "on_each_pair's_order": {"agree": 3, "disagree": 0}}, "r²SCAN against r²SCAN+rVV10": {"on_each_member's_sign": {"agree": 3, "disagree": 0}, "on_each_pair's_order": {"agree": 3, "disagree": 0}, "mean_difference": -0.0667, "mean_absolute_difference_as_percent_of_the_mean_size": 0.1, "mean_absolute_difference_in_changes_between_members_as_percent_of_their_mean_size": 2.4}, "PBEsol against r²SCAN+rVV10": {"on_each_member's_sign": {"agree": 3, "disagree": 0}, "on_each_pair's_order": {"agree": 3, "disagree": 0}, "mean_difference": -1.2, "mean_absolute_difference_as_percent_of_the_mean_size": 0.9, "mean_absolute_difference_in_changes_between_members_as_percent_of_their_mean_size": 1.6}, "LDA against r²SCAN+rVV10": {"on_each_member's_sign": {"agree": 3, "disagree": 0}, "on_each_pair's_order": {"agree": 3, "disagree": 0}, "mean_difference": 0.467, "mean_absolute_difference_as_percent_of_the_mean_size": 0.5, "mean_absolute_difference_in_changes_between_members_as_percent_of_their_mean_size": 10.3}}}]}